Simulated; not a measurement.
{"formula": "Y2AgCuO4", "space_group": "P-6m2", "property": "surface energy and band edges", "of": {"face": "(0 0 0 1)", "termination": "half a plane of Ag, with O at 2.06 Å beneath it as cut"}, "method": {"name": "r²SCAN on a slab, with HSE06 for the band edges that are marked so", "program": "dft", "known_error": "In our tests on ten faces, ionisation energies were on average 0.4 eV off in HSE06 and 0.8 in r²SCAN, and up to 1.1 and 1.7 too low (MgO), and seven faces' affinities 0.3 and 0.4 eV off on average, and up to 0.9 and 1.2; the surface energy is untested."}, "notes": ["The band edges are the crystal's own, and leave out the face's states in the gap.", "The cut leaves half of one plane on each side, and a face that ends in a whole plane can have very different values.", "The cut breaks 9.3 Ag–O (2.06 Å) bonds per nm², for the two new faces together.", "The slab is bare and stoichiometric. A learned potential (PET-OMat) chose its cut and starting positions, from which r²SCAN relaxed it, with its middle held. A reconstruction may have been missed.", "The remaining notes are on the crystal's structure and ground state.", "r²SCAN binds monovalent Cu in oxides too weakly against divalent Cu and the metal, by about 0.1 eV for each Cu atom in our test against measurement. So it makes Cu₂O unstable against CuO and Cu, though the real one is stable.", "r²SCAN puts Cu's and Ag's filled d levels too high, so such a compound's gap is typically 0.8 to 1.5 eV too narrow, and can close."], "caution": "Some of these results are doubtful; see the notes after them.", "values": {"surface_energy_J_per_m2": 1.15, "ionisation_energy_eV": 3.73, "electron_affinity_eV": 1.36, "ionisation_energy_hse06_eV": 4.2, "electron_affinity_hse06_eV": 0.79, "gap_at_face_eV": 0.96, "empty_surface_states_below_conduction_bottom_eV": 1.4, "tensile_surface_stress_averaged_over_directions_N_per_m": 0.6, "outer_atoms_move_out_from_slab_middle_A": {"Ag": -0.75}}, "structure": {"cell": {"a": 3.518, "c": 11.87}, "sites": [["Ag", "1a", 0, 0, 0], ["Y", "2h", "1/3", "2/3", 0.2607], ["Cu", "1f", "2/3", "1/3", 0.5], ["O", "2g", 0, 0, 0.1734], ["O", "2i", "2/3", "1/3", 0.3476]], "relaxed_in": "r²SCAN", "starting_structure": "a calculated one from the Open Quantum Materials Database", "slab": {"atoms": 32, "thickness_A": 23.7, "surface_cell": {"a": 3.52, "b": 6.09, "gamma": 90.0}}}, "ground_state": {"method": "r²SCAN", "program": "dft", "energy_above_hull_meV_per_atom": 76, "magnetic_order": "none"}, "notes_on_the_results": {"notes": ["Relaxing moves Ag atoms by up to 2.0 Å, so the values are of a face that has rearranged, and may no longer end as it was cut."]}, "run_times": {"this_property": ["The learned potential PET-OMat, first guess at the structure, which DFT may not use (8 atoms): 10 s on 4 vCPUs (AMD EPYC).", "The learned potential PET-OMat, screening and relaxations of candidate slabs, 3 runs (at most 128 atoms): from 35 s (1 face) to 11 min (13 faces) on 16 vCPUs (AMD EPYC), summing to 14 min.", "r²SCAN single point, 9 runs (cell with vacuum): from 11 s (64 atoms, 2 k-points) to 2.6 min (48 atoms, 80 k-points) on 16 vCPUs (AMD EPYC), summing to 7.2 min.", "r²SCAN single point, 9 runs: from 13 s (8 atoms, 96 k-points) to 2.9 min (8 atoms, 1,760 k-points) on 4 vCPUs (AMD EPYC), summing to 6.1 min.", "r²SCAN relaxation in a fixed cell, 5 runs (cell with vacuum): from 21 s (32 atoms, 10 k-points, 5 steps) to 76 s (96 atoms, 6 k-points, 5 steps) on 16 vCPUs (AMD EPYC), summing to 3.7 min.", "r²SCAN relaxation in a fixed cell (16 atoms, 15 k-points, cell with vacuum, 5 steps): 26 s on 4 vCPUs (AMD EPYC).", "r²SCAN single point with band energies, 3 runs (cell with vacuum): from 43 s (32 atoms, 40 k-points, bands at 28 k-points) to 2.8 min (96 atoms, 6 k-points, bands at 17 k-points) on 16 vCPUs (AMD EPYC), summing to 4.2 min.", "r²SCAN single point with band energies, 2 runs (8 atoms, bands at 1 k-point): 7 s (98 k-points) and 7 s (72 k-points) on 4 vCPUs (AMD EPYC).", "HSE06 single point with band energies (8 atoms, 98 k-points, bands at 3 k-points): 17 s on 16 vCPUs (AMD EPYC).", "HSE06 single point, 3 runs (cell with vacuum): from 23 s (16 atoms, 15 k-points) to 90 s (32 atoms, 8 k-points) on 16 vCPUs (AMD EPYC), summing to 3.0 min.", "Together these used 9.1 vCPU-hours.", "These runs were for 4 cuts of its faces together."]}}